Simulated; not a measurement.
{"formula": "La2Np2O9", "space_group": "P-1", "property": "electric field gradients and quadrupole couplings", "method": {"name": "r²SCAN+U (U = 1 eV on Np)", "program": "dft", "known_error": "In our tests on 74 crystals, none a known magnet or with a U, 83 quadrupole couplings lay typically 10% from the measured ones, but small ones can be far off, and in four salts with nearly degenerate d orbitals Fe's Mössbauer splittings were mostly 1.6 to 3 times too large."}, "notes": ["The gradients are for atoms at rest. Vzz is the tensor's principal value of largest size. A coupling is the size of eQVzz/h, for the isotope's tabulated quadrupole moment Q (Stone, IAEA, INDC(NDS)-0833, 2021). A site's number counts its element's sites in the structure's order.", "Spin–orbit coupling is left out, which can move the gradients at and beside Np. In our tests it moved some heavy elements' by next to nothing, and Bi's in Bi₂Se₃ by over half.", "The gradients are those of the magnetic state, whose order, uneven filling of the orbitals or slight distortion can give a site a gradient or an asymmetry that the structure's symmetry forbids. Where it makes a site's atoms differ, the largest is given. An NQR line leaves out the hyperfine field of that order, which would split it.", "The remaining notes are on the crystal's structure and ground state.", "The ground state's moments on neptunium are the spins alone, without the orbital moments that spin–orbit coupling brings. The real moments on neptunium, and their order, may be quite different, or they may vanish.", "With spin–orbit coupling a gap in r²SCAN+U is usually too narrow, so it needn't be nearer the real one than the gap without.", "r²SCAN+U can choose the wrong magnetic order, or give one to a crystal that really has none."], "caution": "Some of these results are doubtful; see the notes after them.", "structure": {"cell": {"a": 7.287, "b": 7.478, "c": 7.876, "alpha": 90.32, "beta": 116.38, "gamma": 94.6}, "sites": [["La", "2i", 0.1525, 0.3754, 0.2548], ["La", "2i", 0.1844, 0.1978, 0.7945], ["Np", "2i", 0.302, 0.7498, 0.7062], ["Np", "2i", 0.3197, 0.8343, 0.2184], ["O", "2i", 0.0029, 0.7867, 0.5521], ["O", "2i", 0.042, 0.6681, 0.0832], ["O", "2i", 0.1541, 0.003, 0.2385], ["O", "2i", 0.1801, 0.5244, 0.7646], ["O", "2i", 0.2666, 0.8973, 0.9285], ["O", "2i", 0.3205, 0.6524, 0.458], ["O", "2i", 0.3816, 0.0087, 0.6502], ["O", "2i", 0.3966, 0.2738, 0.1365], ["O", "2i", 0.4773, 0.6613, 0.1999]], "relaxed_in": "r²SCAN+U (U = 1 eV on Np)", "starting_structure": "a guess, made by putting other elements into another crystal's structure, and relaxing or resizing it with learned potentials"}, "values": {"sites": {"La1": {"Vzz_1e21_V_per_m2": -10.5, "asymmetry": 0.68, "Vzz_axis": "at 56° to its shortest bond (to O)", "isotope": "139La", "quadrupole_coupling_size_MHz": 52.5, "highest_NQR_line_MHz": 10.7}, "La2": {"Vzz_1e21_V_per_m2": 9.69, "asymmetry": 0.38, "Vzz_axis": "at 74° to its shortest bond (to O)", "isotope": "139La", "quadrupole_coupling_size_MHz": 48.2, "highest_NQR_line_MHz": 10.2}, "Np1": {"Vzz_1e21_V_per_m2": null}, "Np2": {"Vzz_1e21_V_per_m2": null}, "O1": {"Vzz_1e21_V_per_m2": 3.16, "asymmetry": 0.61, "isotope": "17O", "quadrupole_coupling_size_MHz": 1.95, "highest_NQR_line_MHz": 0.551}, "O2": {"Vzz_1e21_V_per_m2": -1.85, "asymmetry": 0.84, "isotope": "17O", "quadrupole_coupling_size_MHz": 1.14, "highest_NQR_line_MHz": 0.31}, "O3": {"Vzz_1e21_V_per_m2": 3.54, "asymmetry": 0.42, "isotope": "17O", "quadrupole_coupling_size_MHz": 2.19, "highest_NQR_line_MHz": 0.636}, "O4": {"Vzz_1e21_V_per_m2": 2.69, "asymmetry": 0.82, "isotope": "17O", "quadrupole_coupling_size_MHz": 1.67, "highest_NQR_line_MHz": 0.454}, "O5": {"Vzz_1e21_V_per_m2": 2.42, "asymmetry": 0.59, "isotope": "17O", "quadrupole_coupling_size_MHz": 1.5, "highest_NQR_line_MHz": 0.423}, "O6": {"Vzz_1e21_V_per_m2": 1.93, "asymmetry": 0.6, "isotope": "17O", "quadrupole_coupling_size_MHz": 1.2, "highest_NQR_line_MHz": 0.338}, "O7": {"Vzz_1e21_V_per_m2": 2.9, "asymmetry": 0.4, "isotope": "17O", "quadrupole_coupling_size_MHz": 1.8, "highest_NQR_line_MHz": 0.523}, "O8": {"Vzz_1e21_V_per_m2": 3.3, "asymmetry": 0.53, "isotope": "17O", "quadrupole_coupling_size_MHz": 2.04, "highest_NQR_line_MHz": 0.584}, "O9": {"Vzz_1e21_V_per_m2": 3.0, "asymmetry": 0.52, "isotope": "17O", "quadrupole_coupling_size_MHz": 1.86, "highest_NQR_line_MHz": 0.532}}}, "ground_state": {"method": "r²SCAN+U", "program": "dft", "energy_above_hull_meV_per_atom": 0, "magnetic_order": "ferrimagnetic"}, "notes_on_the_results": {"notes": ["In 10²¹ V/m², Vzz comes out as +24.3 (asymmetry 0.97) at Np1 and +64.6 (asymmetry 0.68) at Np2. That isn't given as a value, since the f shell may be partly filled, and this calculation can't be relied on for which of its orbitals are filled.", "Where the asymmetry is near 1, Vzz's sign and axis say little.", "The remaining notes are on the crystal's structure and ground state.", "The electrons with a U may settle in several states, and this is the lowest that a search found in this cell."]}, "run_times": {"this_property": ["r²SCAN+U single point with electric field gradients (26 atoms, 120 k-points, spin-polarised): 3.7 min on 16 vCPUs (Intel Xeon)."]}}